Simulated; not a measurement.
{"formula": "PuRu3C", "space_group": "Pm-3m", "property": "Bader charges", "method": {"name": "r²SCAN, with Bader's analysis of the density", "program": "our DFT code", "known_error": "In our tests on over 100 crystals, our DFT code's and VASP's mean charges of an element differed by 0.01 e in the median, and by about 0.3 e at most, in perchlorates, where our DFT code's match a calculation with all the electrons."}, "notes": ["A Bader charge is not an oxidation state: in a salt it's usually smaller, and in an alloy it also counts how the atoms share the space.", "Our own script averages the atoms' charges, and gives any maximum of the density on a bond between two like atoms of a non-metal or metalloid to those atoms.", "Electrons between the atoms, as in an electride, count as an atom's unless the density has a maximum there.", "The values leave out spin–orbit coupling.", "The remaining notes are on the crystal's structure and ground state.", "A partly filled 5f shell has several states in r²SCAN, and a calculation can end in one that is up to 0.1 eV per atom above the lowest, with another gap and another ranking of the magnetic orders. In our tests, r²SCAN's volumes for metals with moments on plutonium ran from 6% too small to 10% too large.", "The ground state's moments on plutonium are the spins alone, without the orbital moments that spin–orbit coupling brings. The real moments on plutonium, and their order, may be quite different, and in many such metals they vanish.", "DFT can miss strong correlation in the 5f bands of plutonium, so the real states at the Fermi level may be quite different.", "r²SCAN can give a metal moments that are too large, or that the real one lacks, and can choose the wrong order."], "caution": "The crystal's structure or ground state is in some doubt; see the notes after the results.", "values": {"mean_charges_e": {"Pu": 1.33, "Ru": -0.09, "C": -1.06}, "mean_basin_volumes_Å3": {"Pu": 17.2, "Ru": 15.4, "C": 8.0}}, "structure": {"cell": {"a": 4.147}, "sites": [["Pu", "1a", 0, 0, 0], ["Ru", "3c", 0, 0.5, 0.5], ["C", "1b", 0.5, 0.5, 0.5]], "relaxed_in": "r²SCAN", "starting_structure": "a calculated one from the Materials Project"}, "ground_state": {"method": "r²SCAN", "program": "our DFT code", "energy_above_hull_meV_per_atom": 0, "magnetic_order": "antiferromagnetic", "kind_of_order_is_decided_in_this_method": false}, "notes_on_the_results": {"notes": ["The remaining notes are on the crystal's structure and ground state.", "The magnetic order is undecided, since the lowest states are too close to rank with confidence."]}, "run_times": {"this_property": ["Our DFT code, r²SCAN single point with Bader charges (10 atoms, 686 k-points, spin-polarised): 61 s on 16 vCPUs (AMD EPYC)."]}}